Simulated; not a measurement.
{"formula": "ZnMn2(PO4)2·H2O", "space_group": "P2_1/c", "property": "a calculation that gave no result", "of": {"calculation": "magnetocrystalline anisotropy", "settings": {"functional": "r2SCAN", "self-consistent": false}}, "method": {"name": "magnetocrystalline anisotropy, for the crystal as relaxed in r²SCAN+U (U = 1.7 eV on Mn)", "program": "dft"}, "notes": ["The remaining notes are on the crystal's structure and ground state.", "In our tests on oxides of divalent Mn or Ni, the gap in r²SCAN with a U was mostly too narrow, by up to 1.8 eV.", "r²SCAN+U can choose the wrong magnetic order, or give one to a crystal that really has none."], "caution": "The crystal's structure or ground state is in some doubt; see the notes after the results.", "structure": {"cell": {"a": 8.186, "b": 10.179, "c": 9.426, "beta": 118.08}, "sites": [["Zn", "4e", 0.0657, 0.1192, 0.4383], ["Mn", "4e", 0.2607, 0.6157, 0.7809], ["Mn", "4e", 0.4197, 0.6402, 0.5334], ["H", "4e", 0.1972, 0.0965, 0.8227], ["H", "4e", 0.2682, 0.1301, 0.0013], ["P", "4e", 0.0229, 0.1773, 0.1352], ["P", "4e", 0.3756, 0.5846, 0.1726], ["O", "4e", 0.0279, 0.7215, 0.7707], ["O", "4e", 0.1128, 0.063, 0.2583], ["O", "4e", 0.1503, 0.6322, 0.5167], ["O", "4e", 0.1642, 0.2338, 0.0869], ["O", "4e", 0.1721, 0.5326, 0.0935], ["O", "4e", 0.3049, 0.0854, 0.9275], ["O", "4e", 0.3925, 0.6852, 0.3001], ["O", "4e", 0.4115, 0.6499, 0.0427], ["O", "4e", 0.4913, 0.5316, 0.7524]], "relaxed_in": "r²SCAN+U (U = 1.7 eV on Mn)", "starting_structure": "a measured one from the Crystallography Open Database"}, "ground_state": {"method": "r²SCAN+U", "program": "dft", "energy_above_hull_meV_per_atom": 0, "magnetic_order": "antiferromagnetic"}, "notes_on_the_results": {"notes": ["The anisotropy is not settled, since the spins' response to spin–orbit coupling comes out unstable. An unstable response may be the method's fault, or the calculated collinear order may be no minimum.", "The remaining notes are on the crystal's structure and ground state.", "In rougher runs, whose k-points may differ, another magnetic order lies only 1.8 meV per Mn above the one that is given, and has a gap in r²SCAN+U that is about 0.3 eV narrower."]}, "run_times": {"this_calculation": ["r²SCAN single point with force-theorem magnetic anisotropy, stopped by an error, 3 runs (64 atoms, 20 k-points, spin-polarised): 4.7 to 9.0 min each on 16 vCPUs (AMD EPYC), summing to 20 min."]}}